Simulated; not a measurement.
{"formula": "Zr2MoO4(PO4)2", "space_group": "Pbcn", "property": "band gap under pressure", "method": {"name": "r²SCAN, from cells of slightly less and more volume with the shape and atoms relaxed, at 0 K", "program": "dft", "known_error": "In our tests of r²SCAN on nine mostly stiff crystals without moments, the gap's dE/d ln V was on average 1.0 eV from the measured one and its dE/dP 7 meV per GPa, though a soft crystal's error per GPa can be many times that."}, "notes": ["The remaining notes are on the crystal's structure and ground state.", "In a wide-gap oxide of Ti, V, Nb, Ta, Mo or W, the gap in r²SCAN is typically 0 to 15% below the measured edge of absorption, by our tests."], "structure": {"cell": {"a": 12.383, "b": 9.231, "c": 9.392}, "sites": [["Zr", "8d", 0.1301, 0.2263, 0.0473], ["Mo", "4c", 0, 0.5377, 0.25], ["P", "8d", 0.1436, 0.1164, 0.3942], ["O", "8d", 0.0284, 0.1699, 0.4173], ["O", "8d", 0.0693, 0.3514, 0.8723], ["O", "8d", 0.0935, 0.4263, 0.1609], ["O", "8d", 0.1514, 0.0457, 0.9278], ["O", "8d", 0.1762, 0.141, 0.2382], ["O", "8d", 0.2202, 0.1992, 0.493]], "relaxed_in": "r²SCAN", "starting_structure": "a calculated one from the Materials Project"}, "values": {"gap_slope_with_pressure_meV_per_GPa": 34.2, "gap_slope_with_log_volume_eV": -2.18, "least_direct_gap_slope_with_log_volume_eV": -2.04, "hydrostatic_bulk_modulus_GPa": 63.7}, "ground_state": {"method": "r²SCAN", "program": "dft", "energy_above_hull_meV_per_atom": 0, "band_gap_eV": 3.64, "magnetic_order": "none"}, "notes_on_the_results": {"notes": ["With 2% less and more volume (steps of 0.02 in ln V), and the shape and atoms relaxed, the pressure changes by +1.18 and −1.36 GPa, which is a bulk modulus of 63.7 GPa. Each 1% of volume changes a by 0.60%, b by 0.24% and c by 0.16%.", "The r²SCAN gap changes by +43 meV when squeezed and by −45 meV when stretched, so dE/d ln V is −2.18 eV and dE/dP is 34.2 meV per GPa.", "The least direct gap changes by +41 meV when squeezed and by −41 meV when stretched, so its dE/d ln V is −2.04 eV and its dE/dP is 32.1 meV per GPa."]}, "run_times": {"this_property": ["r²SCAN relaxation in a fixed cell, 8 runs (68 atoms, 36 k-points): from 50 s (4 steps) to 87 s (8 steps) on 16 vCPUs (AMD EPYC), summing to 9.0 min.", "r²SCAN single point with band energies, 3 runs (68 atoms, 8 k-points, bands at 21 k-points): 23 to 27 s each on 16 vCPUs (AMD EPYC), summing to 74 s.", "Together these used 2.7 vCPU-hours."]}}